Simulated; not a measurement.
{"material": "amorphous Al₅₄Mg₄₆ oxynitride with 29% N", "family": "silicate glasses and oxynitrides", "design": {"base": "Al", "second": "Mg", "second_percent": 46, "third": null, "third_percent": 0, "fourth": null, "fourth_percent": 0, "nitrogen": 29}, "nominal_atomic_percent": {"Al": 25.6, "Mg": 21.81, "N": 15.25, "O": 37.34}, "method": "One cell of this glass, which learned potentials quenched from the melt and DFT then relaxed. One cell's values scatter about the glass's. Springs kept the hot anions from pairing. So fast a quench leaves more disorder than a real glass has, and the composition may really crystallise or unmix. VASP then calculated the cells in r²SCAN+rVV10 at one k-point, without spin. A cell counts as relaxed if no force is over 0.15 eV/Å. A learned potential proposes how the ions follow a strain or a field, and directions in which it slides are pinned. That can leave one cell's modulus a fifth too high. The moduli are Voigt's averages, an upper bound. Neighbours are counted within 1.32 times the cation's usual distance to its three nearest anions, and their means are over the cations. The mean bond length averages each kind of bond's median. The formation energy is from the elements' crystals and molecules, whose runs had their own cutoff and k-meshes, with no correction. The electrons' responses are plain r²SCAN's. The spectrum is of independent electrons on a finer mesh, with the empty bands raised by HSE06's shift. Tauc's line is fitted where α is 30,000 to 200,000 per cm, and no gap is given where it ends well below the cells' lowest transitions. The index is at 633 nm, from ε∞ in a finite field, with that spectrum's dispersion.", "check_against_measurements": {"summary": "Against measurements on dense films and bulk glasses of oxides and oxynitrides, this method's mean error, and its root-mean-square error in a change, were: density 1% low and 5% (45 cases); Young's modulus 18% low and 21% (29 cases); index 1% high and 3% (34 cases); dielectric constant κ 3% low and 37% (76 cases); Tauc gap 13% low and 23% (31 cases, and 1 with no value). Over amorphous materials of all sorts, they were 1% high and 2% for 50 bond lengths, and 1% high and 13% for 53 coordination numbers. No formation energy or thermal conductivity was compared.", "properties": {"density": {"bar": "met", "least_change_taken_as_resolved": "12%"}, "Young's modulus": {"bar": "missed, with an error in a change of 21% (23% among films), against a bar of 11% and 64% for predicting no change", "least_change_taken_as_resolved": "26%"}, "refractive index": {"bar": "missed, with an error in a change of 4.1% among films, against a bar of 3.5% and 19% for predicting no change", "least_change_taken_as_resolved": "7%"}, "dielectric constant κ": {"bar": "missed, with an error in a change of 37% (45% among films), against a bar of 15% and 90% for predicting no change", "least_change_taken_as_resolved": "45%"}, "Tauc gap": {"bar": "missed, with an error in a change of 23%, against a bar of 9% and 39% for predicting no change", "least_change_taken_as_resolved": "26%"}, "mean bond length": {"bar": "missed, with an error in a change of 2.7% among films, against a bar of 2% and 22% for predicting no change", "least_change_taken_as_resolved": "4%"}, "mean coordination number": {"bar": "missed, with an error in a change of 13% (15% among films), against a bar of 10% and 69% for predicting no change", "least_change_taken_as_resolved": "17%"}}}, "atoms_in_the_cell": {"Al": 25, "Mg": 21, "N": 15, "O": 36}, "density_g_per_cm3": 2.936, "youngs_modulus_gpa": 153.208, "mean_coordination": 4.217, "mean_bond_length_angstrom": 1.93, "formation_energy_ev_per_atom": -2.493, "bulk_modulus_gpa": 111.161, "shear_modulus_gpa": 60.304, "failures": [], "structure_from_the_learned_potential": {"cubic_cell_side_angstrom": 10.38, "positions_angstrom": {"Al": [[1.016, 3.305, 10.348], [5.924, 7.794, 3.716], [4.567, 6.648, 9.785], [0.632, 4.28, 3.119], [6.434, 8.232, 6.4], [1.31, 8.839, 5.752], [8.168, 5.646, 3.248], [0.878, 3.239, 7.204], [9.407, 0.667, 6.914], [5.903, 3.3, 3.746], [8.069, 6.159, 0.217], [1.859, 6.116, 0.909], [8.087, 8.396, 1.815], [1.593, 6.885, 3.818], [0.072, 0.702, 9.323], [6.765, 0.847, 5.349], [5.024, 0.158, 7.836], [7.51, 1.202, 9.762], [2.099, 0.761, 0.963], [0.257, 5.77, 8.798], [2.211, 1.039, 6.902], [6.172, 4.316, 8.884], [3.007, 3.573, 4.744], [8.954, 3.181, 4.919], [6.249, 5.115, 5.593]], "Mg": [[9.543, 1.116, 2.012], [0.394, 8.788, 1.535], [3.639, 7.657, 6.808], [2.286, 8.481, 9.29], [5.667, 5.461, 1.557], [4.439, 0.703, 3.101], [8.912, 8.786, 4.425], [10.341, 5.806, 5.612], [8.165, 6.008, 7.679], [5.281, 9.658, 0.699], [3.992, 6.037, 4.48], [4.636, 2.959, 6.793], [1.432, 1.32, 3.976], [7.281, 3.24, 1.077], [3.673, 8.053, 2.085], [4.204, 1.689, 9.777], [7.165, 9.064, 9.149], [8.205, 3.208, 7.442], [9.597, 8.484, 7.721], [3.108, 4.656, 8.818], [3.416, 3.583, 1.76]], "N": [[7.441, 4.254, 4.279], [8.794, 0.07, 8.746], [5.675, 6.908, 5.415], [2.501, 2.807, 6.316], [9.834, 3.995, 6.328], [7.662, 7.405, 3.308], [2.068, 5.027, 4.043], [6.225, 5.843, 9.996], [0.558, 1.415, 7.693], [1.784, 7.434, 2.127], [4.76, 4.118, 4.984], [5.898, 0.397, 9.415], [6.783, 4.617, 7.224], [8.302, 1.701, 5.889], [1.177, 4.191, 8.785]], "O": [[9.0, 5.393, 9.352], [4.833, 6.615, 2.808], [4.622, 3.419, 8.779], [2.01, 0.083, 5.387], [1.247, 6.827, 9.8], [7.666, 7.902, 7.64], [3.787, 6.373, 8.254], [3.821, 0.477, 1.192], [2.55, 2.443, 0.342], [3.383, 0.688, 8.188], [9.855, 5.458, 3.635], [7.815, 5.051, 1.603], [1.073, 4.471, 1.368], [10.363, 1.927, 0.237], [10.081, 6.649, 7.367], [3.496, 5.393, 0.474], [9.172, 7.46, 0.772], [1.235, 9.972, 10.194], [6.024, 1.553, 3.895], [6.863, 8.601, 0.617], [7.054, 9.457, 5.261], [7.834, 1.43, 1.11], [5.103, 8.878, 7.347], [0.294, 7.671, 4.746], [2.775, 7.606, 5.006], [5.047, 9.199, 2.957], [9.899, 9.546, 6.114], [1.865, 8.594, 7.406], [9.166, 9.593, 2.542], [10.199, 2.692, 3.551], [1.108, 0.388, 2.33], [5.443, 3.558, 2.002], [3.036, 2.368, 3.379], [3.991, 8.18, 0.067], [7.349, 2.982, 9.382], [5.514, 1.219, 6.541]]}}, "structure_relaxed_by_dft": {"cubic_cell_side_angstrom": 10.368, "positions_angstrom": {"Al": [[1.011, 3.303, 10.34], [5.912, 7.779, 3.714], [4.562, 6.639, 9.754], [0.63, 4.28, 3.118], [6.429, 8.22, 6.401], [1.308, 8.832, 5.75], [8.159, 5.64, 3.234], [0.869, 3.236, 7.197], [9.385, 0.659, 6.903], [5.888, 3.295, 3.74], [8.05, 6.161, 0.206], [1.855, 6.116, 0.896], [8.079, 8.391, 1.819], [1.594, 6.887, 3.806], [0.065, 0.703, 9.311], [6.75, 0.846, 5.349], [5.005, 0.158, 7.843], [7.501, 1.195, 9.756], [2.101, 0.757, 0.961], [0.256, 5.771, 8.785], [2.21, 1.043, 6.907], [6.174, 4.309, 8.874], [2.998, 3.574, 4.754], [8.936, 3.177, 4.907], [6.242, 5.107, 5.579]], "Mg": [[9.537, 1.115, 2.016], [0.39, 8.778, 1.535], [3.642, 7.657, 6.802], [2.286, 8.487, 9.283], [5.656, 5.452, 1.54], [4.429, 0.705, 3.108], [8.898, 8.776, 4.426], [10.358, 5.793, 5.595], [8.164, 5.99, 7.648], [5.284, 9.654, 0.703], [3.986, 6.028, 4.475], [4.655, 2.969, 6.785], [1.421, 1.317, 3.972], [7.274, 3.229, 1.082], [3.677, 8.044, 2.077], [4.212, 1.691, 9.78], [7.141, 9.052, 9.133], [8.204, 3.193, 7.432], [9.596, 8.472, 7.725], [3.107, 4.626, 8.794], [3.408, 3.586, 1.757]], "N": [[7.431, 4.246, 4.262], [8.776, 0.067, 8.737], [5.671, 6.901, 5.408], [2.512, 2.816, 6.338], [9.822, 3.992, 6.311], [7.653, 7.396, 3.306], [2.059, 5.032, 4.056], [6.22, 5.843, 9.972], [0.544, 1.416, 7.679], [1.788, 7.434, 2.118], [4.751, 4.117, 4.972], [5.887, 0.403, 9.416], [6.774, 4.596, 7.206], [8.291, 1.698, 5.873], [1.168, 4.187, 8.778]], "O": [[8.984, 5.4, 9.33], [4.827, 6.6, 2.799], [4.629, 3.405, 8.778], [2.001, 0.093, 5.382], [1.245, 6.834, 9.781], [7.668, 7.883, 7.632], [3.786, 6.339, 8.223], [3.821, 0.48, 1.2], [2.542, 2.438, 0.346], [3.364, 0.678, 8.207], [9.843, 5.458, 3.622], [7.8, 5.048, 1.59], [1.078, 4.469, 1.37], [10.35, 1.923, 0.241], [10.085, 6.64, 7.343], [3.49, 5.384, 0.466], [9.163, 7.458, 0.767], [1.233, 9.967, 10.183], [6.01, 1.552, 3.896], [6.853, 8.579, 0.616], [7.052, 9.451, 5.276], [7.822, 1.415, 1.118], [5.11, 8.862, 7.369], [0.297, 7.665, 4.738], [2.776, 7.601, 5.002], [5.041, 9.19, 2.958], [9.89, 9.528, 6.111], [1.875, 8.586, 7.4], [9.161, 9.584, 2.546], [10.191, 2.689, 3.54], [1.112, 0.383, 2.329], [5.426, 3.551, 1.996], [3.022, 2.374, 3.382], [3.99, 8.169, 0.058], [7.357, 2.977, 9.376], [5.492, 1.211, 6.537]]}}, "run_times": ["melt and quench on the learned potential PET-MAD-S 1.6 (with VASP's single points, to correct its pressure), 6 runs (97 to 99 atoms): 6,275 to 10,278 s each on 4 vCPUs (AMD EPYC).", "r²SCAN+rVV10 relaxation in VASP, 6 runs (97 to 99 atoms): 193 to 249 s each on 16 vCPUs (AMD EPYC, Intel Xeon).", "r²SCAN response to a field in VASP, 4 runs (97 to 99 atoms): 439 to 743 s each on 16 vCPUs (AMD EPYC, Intel Xeon).", "r²SCAN+rVV10 force constants in VASP, 4 runs (97 to 99 atoms): 367 to 680 s each on 16 vCPUs (AMD EPYC, Intel Xeon).", "r²SCAN+rVV10 elastic constants in VASP, 6 runs (97 to 99 atoms): 538 to 797 s each on 16 vCPUs (AMD EPYC, Intel Xeon).", "HSE06 levels in VASP, 4 runs (97 to 99 atoms): 114 to 140 s each on 16 vCPUs (AMD EPYC).", "r²SCAN optical spectrum in VASP, 4 runs (97 to 99 atoms): 273 to 536 s each on 16 vCPUs (AMD EPYC, Intel Xeon)."]}